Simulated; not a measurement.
{"step": "Co(acac)3* → Co(acac)2* + acac*", "covered_by": "I*, 6 in the cell, or 3.8 a nm²", "abbreviations": {"acac": "acetylacetonate, C5H7O2"}, "face": "CoSi(100)", "about": "Part of a network of reactions for the thermal atomic layer deposition of CoSi on itself. The slab was cut from the crystal at rev-vdW-DF2's lattice (a = 4.419 Å), and is 7.5 Å thick, with its lowest 50% of atoms held and Co and Si outermost. In rev-vdW-DF2 it had the lowest surface energy, by only 1 to 3%, of 29 endings of 6 low-index faces that aren't polar, each in its smallest cell, at chemical potentials midway between those of the film's equilibria with its two neighbouring solids. In rev-vdW-DF2's tests of this slab with Cl, CO and an adatom, a finer k-mesh than the energies' moved an energy of adsorption by up to 0.008 eV (0.5%), a wider cell (where the site was the same) by 0.005 eV (0.3%), and more held layers by 0.01 eV (0.7%), where the percentages are of those energies' mean size. The clean slab has no moment in rev-vdW-DF2, but r²SCAN+rVV10 has a magnetic state that is 20 meV an atom lower, which isn't used.", "method": "Plane-wave PAW DFT in our DFT code. rev-vdW-DF2 made the structures and vibrations, from starts that learned potentials proposed, and r²SCAN+rVV10, optB88-vdW and RPBE are single points on those structures. optB88-vdW is close kin to rev-vdW-DF2, so their agreement shows little. RPBE has no dispersion, so it binds large fragments too weakly, to the slab and to each other. A star marks what is adsorbed. Energies are electronic, with no zero-point energy unless they say so. PET-MAD ran with D3 dispersion. The slab is Co64Si64, with its lowest 64 atoms held, in a cell of 1.56 nm² by 27.5 Å, with a dipole correction. Its k-mesh is 2×2 shifted for structures and 2×2 shifted for energies, which are extrapolated from a Gaussian smearing of 0.2 eV. Each energy had a search for lower electronic states. rev-vdW-DF2's also tested for a magnet, and the other methods have spin only where it found one. In a bond or a structure the slab's atoms are marked (s) and the layer's (l), and z is from the slab's highest atom under the layer alone. Atoms count as bonded within 1.22 times the sum of their covalent radii plus 0.1 Å, and hollows of different stacking aren't told apart. Wavenumbers are with the slab held still, so by the reduced mass the stretch of a bond to one of its atoms is too low, by up to about half where that atom is much the lighter. The layer is held still too, so the stretch of a heavy atom's bond to one of its light atoms can be several times too low. The layer's copies are spectators, and whatever the equation names is added to them. Every structure has that same count, which stay whole on the slab but are arranged anew, and its energy is taken against the layer alone, as its own search arranged it, which needn't be the lowest way. What is added can squeeze the spectators into the rest of a small cell, which can cost more than on a wide face at this coverage. Only a metal atom that is added, bare or in a complex, may bond to spectators, and not if one of its ligands is their like. Any other bond to one counts as another species, and so as another step. Whether such a layer would form, or last at a process's temperature, isn't tested here. Each reactant and product is at its lowest found, in a cell of its own with the whole layer. But Co(acac)3* was sought by landing the free molecule, so a lower form may lie behind a barrier. A path may pass through such a form, and the values still count from the given one.", "the_layer_alone_in_rev-vdW-DF2": {"copies_by_their_bonds": {"I to 1 Co and 1 Si": 6}}, "search": "The learned potential PET-MAD began 32 scans, and refined the lowest. DFT tried 2 of its lowest paths, and a lower one may exist. Moves between sites, of the spectators too, are taken to be faster than the step.", "known_errors": ["Against 15 barriers of small molecules on Ru, Rh, Ir and NiAl, derived from measurements (three are those of functionals that match molecular beams, one of them RPBE), the mean absolute error was 0.41 eV (46% of the mean size) in rev-vdW-DF2, 0.50 (55%) in r²SCAN+rVV10, 0.35 (39%) in optB88-vdW and 0.16 (18%) in RPBE. On average rev-vdW-DF2 put the 7 from the gas 0.56 eV (77%) too low, the 5 splittings on the surface 0.29 eV (31%) too low and the 3 recombinations 0.28 eV (22%) too high. In rev-vdW-DF2, 29 differences between them of over 0.2 eV (0.87 on average) were 58% off, and 86% had the right sign. So rev-vdW-DF2 missed our pass mark (0.2 eV and 25%, with differences under 50% off and 85% right in sign). RPBE met it. Trends between faces are barely tested. No measured case had a halogen, a precursor or a large ligand, or was on Mo or a silicide.", "In all 26 whole reactions that were checked against tabulated enthalpies (of metal halides, carbonyls and RuO₄), all four methods put the way from the gaseous precursor to the film too far uphill, by a mean 1.6 to 1.9 eV a molecule (47% to 57% of the mean size). Their spread doesn't show this error, and how it's shared among the steps is unknown.", "That check is of clean faces. Among spectators only two values were checked, water's binding among O on Ru and CO's barrier to burning among O on Rh (with 0.44 of a layer, against the measured 0.5), and the mean absolute error was 0.18 eV (20% of the mean size) in rev-vdW-DF2, 0.33 (37%) in r²SCAN+rVV10, 0.18 (21%) in optB88-vdW and 0.27 (30%) in RPBE. These are too few for a pass.", "A lower arrangement may exist. A fragment that is no step's reactant has seldom had such a start.", "Of 161 random states and tops on covered faces, a search twice as long from another seed found one lower by over 0.1 eV for 29 (18%), by 1.12 eV at most, and only a higher one for 25. It found one for 1 of the 2 that had none.", "In 14 random cases with no spin in the narrower cells, VASP's r²SCAN+rVV10 gave the saddles' heights over their two ends within 0.008 eV of this program's on average (1.0% of their mean size), and 0.04 eV at worst."], "outcome": "On the lowest proposed path DFT couldn't converge this step's saddle, so the barrier is only an estimate, which may be too high or too low. The top is no stationary point: DFT relaxed it with its reacting coordinates held where PET-MAD's path was highest, and with springs on any other bond within the adsorbate that was about to part. ", "in_rev-vdW-DF2": {"apart": {"Co(acac)3*": "C to 1 Co (×2); O to 1 Si; O to 1 Co", "Co(acac)2*": "Co to 1 Co and 1 Si; O to 1 Co (×2)"}, "at_the_top": {"bonds_to_the_slab_Å": {"O7–Si(s)": [1.94], "C8–Co(s)": [2.02], "C10–Co(s)": [2.03], "O15–Si(s)": [1.71]}, "own_bonds_Å": {"C2–C6": 1.5, "C6–O7": 1.26, "C6–C8": 1.48, "C8–C10": 1.46, "C10–C11": 1.5, "C10–O15": 1.4, "C16–C20": 1.51, "Co1–O21": 1.93, "C20–O21": 1.28, "C20–C22": 1.4, "C22–C24": 1.41, "C24–C25": 1.5, "Co1–O29": 1.89, "C24–O29": 1.29, "C30–C34": 1.51, "C34–O35": 1.28, "C34–C36": 1.41, "C36–C38": 1.39, "C38–C39": 1.51, "Co1–O43": 1.92, "C38–O43": 1.28}, "bader_charge_e": -1.14, "bader_charges_e": {"Co1": 1.14, "C2": 0.01, "C6": 0.85, "O7": -1.26, "C8": -0.17, "C10": 0.39, "C11": 0.02, "O15": -1.3, "C16": 0.01, "C20": 0.75, "O21": -1.08, "C22": -0.06, "C24": 0.75, "C25": 0.01, "O29": -1.08, "C30": 0.01, "C34": 0.77, "O35": -1.06, "C36": -0.07, "C38": 0.73, "C39": 0.02, "O43": -1.09}, "work_function_eV": {"the_layer_alone": 5.19, "with_it": 4.02}, "moment_of_the_cell_μB": 1.63, "wavenumbers_cm-1": "30i 20i 29 34 39 49 69 77 83 91 99 109 121 133 136 154 160 166 168 189 191 192 203 207 215 227 246 251 260 262 265 277 299 307 332 367 389 410 418 434 443 449 510 524 537 577 584 599 630 632 634 638 663 671 754 762 772 872 888 917 919 928 933 956 982 987 991 997 999 1002 1002 1003 1004 1007 1011 1110 1169 1170 1176 1205 1260 1265 1308 1324 1325 1332 1334 1342 1351 1364 1391 1393 1398 1400 1406 1407 1409 1419 1420 1423 1424 1425 1442 1489 1498 1499 1515 1538 2901 2942 2944 2944 2948 2949 2971 2989 3002 3004 3004 3008 3017 3030 3049 3051 3055 3068 3085 3105 3106", "to_the_nearest_spectators_Å": ["H33–I(l) 2.82", "H33–I(l) 2.91", "H26–I(l) 2.97"]}}, "notes": ["On the clean face's lowest proposed path DFT found no saddle, as it only rises towards the products, so there is no top to compare.", "In RPBE the reactant lies above the free molecule at this structure, so barriers and rates from that state mean little there."], "doubts": ["The barrier to getting through the layer from the gas has no estimate here, and may be what limits this step.", "Some of these results are doubtful; see the notes after them."], "notes_on_the_results": {"doubts": ["Co(acac)2* has a moment, but r²SCAN+rVV10 would make the whole slab a magnet. So that method ran without spin, and its energy includes rev-vdW-DF2's change with spin, of -0.05 eV.", "Co(acac)2* has a pose 0.77 eV lower in rev-vdW-DF2 that counts as broken, though its Co–O distance is only 2.42 Å, so its energy depends on where a bond is taken to end.", "In rev-vdW-DF2 1 of 6 starts of Co(acac)2* didn't stay as they were. The lowest of those became Co(acac)* + acac*, 0.77 eV below the given state, which may be short-lived.", "The top has a moment, but r²SCAN+rVV10 would make the whole slab a magnet. So that method ran without spin, and its energy includes rev-vdW-DF2's change with spin, of -0.32 eV."]}, "run_times": ["a search for a fragment's layers with the learned potential PET-MAD (144 atoms): 2,284 s on 16 vCPUs (AMD EPYC).", "anneals by molecular dynamics, and relaxations with a learned potential, and not DFT (134 atoms): 41 s on one shared H100.", "relaxations with a learned potential, and not DFT (134 atoms): 2 s on one shared H100.", "rev-vdW-DF2 relaxation of a slab in our DFT code, 5 runs (134 atoms): 81 to 708 s each on 16 vCPUs (AMD EPYC, Intel Xeon).", "rev-vdW-DF2 single point on a slab in our DFT code, with a search for lower electronic states, 5 runs (134 to 177 atoms): 124 to 4,796 s each on 16 vCPUs (Intel Xeon).", "a search for a fragment's poses with the learned potential PET-MAD (171 atoms): 3,131 s on 16 vCPUs (AMD EPYC).", "a search for a step's saddles with the learned potential PET-MAD, 2 runs (171 to 177 atoms): 6,091 to 11,381 s each on 16 vCPUs (AMD EPYC, Intel Xeon).", "a search for a fragment's poses among spectators with the learned potential PET-MAD (177 atoms): 1,736 s on 16 vCPUs (Intel Xeon).", "rev-vdW-DF2 search for a saddle and its ends in our DFT code, with the learned potential PET-MAD choosing the steps (177 atoms): 37,925 s on 16 vCPUs (Intel Xeon).", "r²SCAN+rVV10 single point on a slab in our DFT code, with a search for lower electronic states, 2 runs (134 to 177 atoms): 298 to 431 s each on 16 vCPUs (Intel Xeon).", "optB88-vdW single point on a slab in our DFT code, with a search for lower electronic states, 2 runs (134 to 177 atoms): 77 to 1,320 s each on 16 vCPUs (AMD EPYC, Intel Xeon).", "RPBE single point on a slab in our DFT code, with a search for lower electronic states, 2 runs (134 to 177 atoms): 64 to 723 s each on 16 vCPUs (AMD EPYC, Intel Xeon).", "rev-vdW-DF2 force constants of an adsorbate by finite differences in our DFT code, 8 runs (177 atoms): 2,816 to 6,972 s each on 16 vCPUs (Intel Xeon)."]}